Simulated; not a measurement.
{"formula": "Sr3CaIr", "space_group": "C2/c", "property": "Mössbauer parameters", "of": {"nucleus": "193Ir"}, "method": {"name": "r²SCAN+rVV10", "program": "dft", "known_error": "These runs use's own PAW data, which differ from the ground state's."}, "notes": ["Spin–orbit coupling is left out, which can move the gradients at and beside Ir. In our tests it moved some heavy elements' by next to nothing, and Bi's in Bi₂Se₃ by over half."], "caution": "Some of these results are doubtful; see the notes after them.", "values": {"sites": {"Ir1": {"isomer_shift_mm_per_s": 2.85, "quadrupole_splitting_mm_per_s": -1.2, "Vzz_1e21_V_per_m2": -7.78, "asymmetry": 0.1, "Vzz_axis": "at 43° to its shortest bond (to Ca)"}, "Ir2": {"isomer_shift_mm_per_s": 2.79, "quadrupole_splitting_mm_per_s": -1.19, "Vzz_1e21_V_per_m2": -7.65, "asymmetry": 0.25, "Vzz_axis": "along b"}}, "mean_isomer_shift_mm_per_s": 2.82}, "structure": {"cell": {"a": 13.717, "b": 8.921, "c": 13.703, "beta": 98.64}, "sites": [["Sr", "8f", 0.1118, 0.235, 0.1373], ["Sr", "8f", 0.1204, 0.4555, 0.8742], ["Sr", "8f", 0.1374, 0.2451, 0.6125], ["Ca", "8f", 0.131, 0.0486, 0.8756], ["Ir", "4c", 0.25, 0.25, 0], ["Ir", "4e", 0, 0.7716, 0.25]], "relaxed_in": "r²SCAN+rVV10", "starting_structure": "a calculated one from the Alexandria database"}, "ground_state": {"method": "r²SCAN+rVV10", "program": "dft", "energy_above_hull_meV_per_atom": 67, "magnetic_order": null}, "notes_on_the_results": {"notes": ["The parameters are for atoms at rest. Velocities are for the γ ray of 73 keV. The splitting has the sign of eQVzz, for the ground level's tabulated quadrupole moment Q of +751 mb (Stone, IAEA, INDC(NDS)-0833, 2021). A site's number counts its element's sites in the structure's order.", "At Ir1, a coarser mesh of k-points changes the quadrupole splitting by 0.06 mm/s.", "By Löwdin's projections in the DFT code, Ir1's d orbitals hold 8.39 electrons, and dxy + dx²−y² − (dxz + dyz)/2 − dz² is −0.01, with z along the axis of Vzz; Ir2's d orbitals hold 8.40 electrons, and dxy + dx²−y² − (dxz + dyz)/2 − dz² is −0.01, with z along the axis of Vzz. These counts move charge from anions to cations, so they compare only between sites with like neighbours, and to about 0.03 electron. A positive imbalance makes Vzz more positive, but uneven p orbitals, which aren't counted, often outweigh it.", "The isomer shift is against Ir metal, from the density at the nucleus by a straight line that is fitted to the measured shifts of 7 sites. So few sites make the known error itself unsure, and five of them are complex ions, which we calculated in salts of our own choice."]}, "run_times": {"this_property": ["r²SCAN+rVV10 single point with electric field gradients (20 atoms, 256 k-points): 64 s on 16 vCPUs (Intel Xeon).", "r²SCAN+rVV10 single point with electric field gradients on a coarser k-mesh as a check (20 atoms, 108 k-points): 5.2 min on 4 vCPUs (Intel Xeon).", "r²SCAN+rVV10 single point (20 atoms, 108 k-points): 53 s on 16 vCPUs (Intel Xeon).", "Together these used 52 vCPU-minutes."]}}